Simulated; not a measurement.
{"material": "amorphous Ba₀.₇Ti₀.₃O₁.₃ on 4H-SiC", "family": "amorphous insulators on GaN and silicon carbide", "design": {"channel": "4H-SiC", "host": "Ba", "guest": "Ti", "share": 0.3, "nitrogen": 0}, "what": "band alignment of amorphous Ba₀.₇Ti₀.₃O₁.₃ on 4H-SiC(0001)", "method": "The line-up is the mean of 10 stacks in r²SCAN, and the insulator's edges are the median of 6 vibrating cells in dielectric-dependent PBE0. All were quenched with the learned potential PET-MAD. The channel's edges are HSE06's, with spin–orbit coupling. The code is our DFT code, but for the channel's lattice and spin–orbit shift and the permittivity, which are VASP's. The interfaces are abrupt, with no interlayer. A stack has a gap if r²SCAN gives it over 0.3 eV at its one k-point. The others are averaged in, and the barriers are unsound if they are the majority. The optical permittivity is from r²SCAN in VASP.", "check_against_measurements": {"summary": "Barriers for holes were compared with 18 photoemission values from three groups, mostly of simple oxides on GaN. A change of insulator within one group's values was 0.63 eV off, against 1.03 eV for predicting no change, but among the metal oxides alone it was hardly better than predicting no change. Barriers for electrons failed the same check (1.6 eV off, no better than no change), and oxynitrides, the interface's own dipole and the other properties are unchecked.", "properties": {"barrier for holes": {"bar": "missed, with an error in a change of 0.63 eV, where 0.5 was allowed and predicting no change gives 1.03", "least_change_taken_as_resolved": "0.65 eV"}}, "failed": {"barrier for electrons": "an error in a change of 1.63 eV, against a bar of 0.50 and 1.60 for predicting no change"}}, "known_limit": "Against 12 measured cases on GaN and SiC, ten of this method's conduction edges were within about 0.8 eV, as often high as low. MgO's was about 3 eV too low, and that of an oxide of Al and Ti 1.5 eV too high. So a change in the barrier for electrons between insulators was no better than predicting none.", "caveats": ["By our own rule, a cell is partly crystallised if its cations' strongest Bragg peak is over half a perfect crystal's. Glassy ones have 0.15 to 0.4 of it, and some lie between.", "The hybrid's gaps of these glasses can miss those of real films by about 2 eV either way. Silica's is 9.9 eV against a measured 8.9 (Afanas'ev and Stesmans, 2000), and MgO's barriers on GaN are 2.3 eV for holes and 0.1 for electrons, against a measured 1.2 and 2.8 (Supardan and colleagues, 2019)."], "percent_of_stacks_with_a_gap": 90.0, "channel_gap_ev": 3.137, "values": {"electron_barrier_ev": 0.382, "hole_barrier_ev": 1.658, "insulator_gap_ev": 5.177, "density_g_cm3": 4.546, "optical_permittivity": 3.305}, "standard_errors_of_sampling": {"electron_barrier_ev": 0.195, "hole_barrier_ev": 0.198, "insulator_gap_ev": 0.051, "density_g_cm3": 0.046, "optical_permittivity": 0.032}, "partly_crystallised_but_counted_with_the_rest": {"stacks": "0 of 10", "cells_of_the_glass": "0 of 6"}, "definitions": "The barrier for holes is the channel's valence edge less the insulator's, and that for electrons is the insulator's conduction edge less the channel's. By our own rule, the glass's valence edge passes over one filled level for every 20 anions, which in oxides usually puts it 0.2 to 0.7 eV under the highest, and with nitrogen can put it further. Its conduction edge passes over up to as many empty levels that are spread over fewer than ten atoms.", "run_times": ["r²SCAN and HSE06 on the channel's crystal in our DFT code (8 atoms): 8 s on 16 vCPUs (Intel Xeon).", "melt, quench and vibrations of the glass with PET-MAD, 6 runs (92 atoms): 1,592 to 2,067 s each on 4 vCPUs (AMD EPYC).", "r²SCAN relaxation of the glass in our DFT code, 6 runs (92 atoms): 388 to 968 s each on 16 vCPUs (Intel Xeon).", "levels of the glass in our DFT code, once with HSE06 and twice with dielectric-dependent PBE0, 6 runs (92 atoms): 387 to 538 s each on 16 vCPUs (Intel Xeon).", "melt and quench of the insulator on the channel with PET-MAD, 10 runs (272 atoms): 1,308 to 2,145 s each on 16 vCPUs (AMD EPYC).", "r²SCAN relaxation of the stack in our DFT code, 10 runs (368 atoms): 304 to 616 s each on 16 vCPUs (Intel Xeon)."]}